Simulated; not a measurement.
{"formula": "Hf3Si", "space_group": "Pm-3n", "property": "electric field gradients and quadrupole couplings", "method": {"name": "r²SCAN", "program": "dft", "known_error": "In our tests on 74 crystals, 83 quadrupole couplings of various elements lay typically 10% from the measured ones, and within 25% four times in five, though small ones can be far off."}, "notes": ["The gradients are for atoms at rest. Vzz is the tensor's principal value of largest size. A coupling is the size of eQVzz/h, for the isotope's tabulated quadrupole moment Q (Stone, IAEA, INDC(NDS)-0833, 2021).", "Spin–orbit coupling is left out, which can move the gradients at and beside Hf. In our tests it moved some heavy elements' by next to nothing, and Bi's in Bi₂Se₃ by over half."], "caution": "The crystal's structure or ground state is in some doubt; see the notes after the results.", "values": {"sites": {"Hf": {"Vzz_1e21_V_per_m2": 24.1, "asymmetry": 0.0, "Vzz_axis": "along ⟨100⟩ (towards a neighbouring Hf)", "isotope": "177Hf", "quadrupole_coupling_size_MHz": 1965, "highest_NQR_line_MHz": 421}, "Si": {"Vzz_1e21_V_per_m2": 0.0}}}, "structure": {"cell": {"a": 5.372}, "sites": [["Hf", "6c", 0.25, 0, 0.5], ["Si", "2a", 0, 0, 0]], "relaxed_in": "r²SCAN", "starting_structure": "a guess, made by putting other elements into a known structure and scaling its cell"}, "ground_state": {"method": "r²SCAN", "program": "dft", "energy_above_hull_meV_per_atom": 352, "magnetic_order": "none"}, "notes_on_the_results": {"notes": ["Among the atoms of Hf, Vzz lies along 3 different directions.", "The remaining notes are on the crystal's structure and ground state.", "Another structure of this formula, one built by analogy with a form of Hf₃Ge, in space group P4_2/n, lies 313 meV per atom below the crystal."]}, "run_times": {"this_property": ["r²SCAN single point with electric field gradients, 2 runs (8 atoms): 21 s (1,372 k-points) and 31 s (2,916 k-points) on 4 vCPUs (AMD EPYC)."]}}